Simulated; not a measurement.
{"formula": "Bi4Ti3O12", "space_group": "Pc", "property": "point defect", "of": {"defect": "F on O's site", "site": ["O", "2a", 0.5661, 0.4633, 0.6677]}, "method": {"name": "r²SCAN supercell at one k-point, searched from several starting structures in PBEsol, corrected for its size, and set against HSE06's band edges", "program": "VASP 6.6.1, with our DFT code for the band edges and the permittivity, and pydefect 0.10.1 for the correction", "known_error": "Twenty donors' levels were 0.15 eV from measured ones on average, but the seven deeper than 0.1 eV were 0.4 off and the worst 1.4; formation energies were 0.5 eV off for Schottky and Frenkel pairs, nearly all in halides, and a like calculation of neutral oxygen vacancies was 0.8 eV off."}, "notes": ["Charges from +1 to −1 were calculated, in a supercell of 152 atoms whose images lie 10.9 Å apart. There, at one mean-value k-point, away from Γ, VASP relaxed twelve defect structures with PBEsol, and then, with r²SCAN, the best at each charge that the defect held. A relaxation stops, often at its first step in the second functional, once it is predicted to gain under 4 meV more in the first or 8 meV in the second, and that gain is counted. One that runs out of steps may have up to 50 meV left. The size correction (after Kumagai and Oba) uses a static permittivity of 51 to 102 by axis. Of three sites it is on the one that is lowest at a charge of +1, by 0.04 and 0.28 eV in PBEsol. Its other charges were started only there, and on another site its levels may differ. Of the twelve sites that O has, only three were calculated.", "Only the nearest neighbours are listed, so longer bonds may be left out. In such a compound of Bi and Ti, HSE06's gap may be too wide as well as too narrow, and the levels' depths err with it. The edges' error also passes into the formation energies of charged states, and of those with a shallow or localised carrier.", "The remaining notes are on the crystal's structure and ground state.", "With spin–orbit coupling a gap in r²SCAN is usually too narrow, so it needn't be nearer the real one than the gap without."], "caution": "Some of these results are doubtful; see the notes after them.", "values": {"host_band_gap_eV": 3.83, "stable_charges": [1], "further_charges_may_be_stable": true, "transition_levels": [], "formation_energy_with_fermi_level_at_valence_band_top_eV": {"+1": -2.18}, "formation_energy_with_fermi_level_in_mid_gap_eV": -0.27, "growth_for_these_energies": {"favours_the_defect": "most", "chemical_potentials_from_elements_at_0_K_eV": {"F": -3.58, "O": -2.25}, "in_equilibrium_with": ["elemental Bi", "solid Bi₂Ti₄O₁₁ from the Materials Project", "solid BiOF from the Materials Project"]}}, "structure": {"cell": {"a": 16.789, "b": 5.41, "c": 5.464, "beta": 99.33}, "sites": [["Bi", "2a", 0, 0.227, 0], ["Bi", "2a", 0.154, 0.2712, 0.5815], ["Bi", "2a", 0.4459, 0.2464, 0.7437], ["Bi", "2a", 0.7114, 0.25, 0.8803], ["Ti", "2a", 0.3225, 0.2508, 0.2317], ["Ti", "2a", 0.5814, 0.2524, 0.3573], ["Ti", "2a", 0.8346, 0.252, 0.49], ["O", "2a", 0.0782, 0.4896, 0.8176], ["O", "2a", 0.0784, 0.01, 0.3177], ["O", "2a", 0.2183, 0.3041, 0.1861], ["O", "2a", 0.3347, 0.0352, 0.5378], ["O", "2a", 0.3584, 0.4838, 1.0006], ["O", "2a", 0.4656, 0.1856, 0.348], ["O", "2a", 0.5661, 0.4633, 0.6677], ["O", "2a", 0.6004, 0.0267, 0.1244], ["O", "2a", 0.6983, 0.3229, 0.4671], ["O", "2a", 0.8001, 0.0282, 0.2177], ["O", "2a", 0.8276, 0.4515, 0.8026], ["O", "2a", 0.9397, 0.191, 0.5527]], "relaxed_in": "r²SCAN", "starting_structure": "a calculated one from the Materials Project"}, "ground_state": {"method": "r²SCAN", "program": "our DFT code", "energy_above_hull_meV_per_atom": 0, "magnetic_order": "none"}, "notes_on_the_results": {"notes": ["Aligned by the mean electrostatic potential, HSE06's valence-band top lies 0.55 eV below r²SCAN's, and its conduction-band bottom 0.50 eV above r²SCAN's, whose gap is 2.77 eV with the supercell's settings. These values leave out spin–orbit coupling, which narrows the ground state's gap by 0.13 eV. Unless it is said below, a deep level stays put while those edges move, so its depth changes by that edge's shift.", "It isn't known whether the defect can turn negative.", "At a charge of +1, it has 2 Ti at 2.04 to 2.17 Å, where O had 2 Ti at 1.85 to 2.09 Å. At a charge of 0 the defect has the localised electron. 79% of its orbital is on one Ti, with 8% on another Ti nearby. The first Ti's 5 bonds to O, of 1.83 to 2.07 Å, change by between −0.01 and +0.12 Å, and its bond to F, of 2.04 Å, hardly changes.", "The following capture's numbers are only for information, and aren't settled, since the energy of one of its two charges isn't. At a charge of 0 the defect can capture a hole from the valence-band top, which frees 3.54 eV. The atoms then move, by 1.8 amu^½ Å in mass-weighted distance, and give 0.74 eV to phonons, so the emission peaks at 2.80 eV. Of that relaxation, 0.20 eV is the correction for the cell's size, mostly for the ions' polarisation beyond it. The motion and its forces are only those within the cell. By the forces that set off that motion, the phonons' mean energy is 75 meV, and so the Huang–Rhys factor is 9.9. That makes the band 0.55 eV wide at half its height in the cold, and 0.59 eV at 300 K. The two states' parabolas cross 2.7 eV up, which is the classical barrier to capture without light. Any error in HSE06's gap passes into these energies.", "At a charge of −1 the extra electrons spread widely from each of the search's usual starting structures that settled in PBEsol, whose conduction band lies too low. So four distorted starting structures were relaxed again at a k-point where that band lies 0.23 eV higher. None gave a settled structure with those electrons localised in the gap. A DX centre isn't ruled out.", "An electron traps itself beside it by 0.29 eV, and in the perfect crystal by 0.25 eV, so the defect hardly binds it, and the energy and levels at a charge of 0 aren't counted.", "These numbers aren't settled, and are only for information. With the Fermi level at the valence-band top, the formation energy came out at 1.36 eV at a charge of 0. A localised carrier's energy is from an orbital of the distorted cell without it, and moves with its band edge from r²SCAN to HSE06. Counted from the valence-band top, the runs put the level (+1/0) at 3.54 eV.", "F₂ and O₂ are taken as no richer than at 1000 K and 1 bar, and all else is at 0 K. With the Fermi level less than 2.18 eV above the valence-band top its energy is below zero, so it would form until it had pushed the Fermi level back.", "The remaining notes are on the crystal's structure and ground state.", "The ground state's band edges weren't searched for again with spin–orbit coupling, so its gap with that may be too wide.", "Without spin–orbit coupling, a wide gap in r²SCAN of an oxide of Bi is typically within about 10% of the measured edge of absorption."]}, "run_times": {"this_property": ["Our DFT code, r²SCAN single point (38 atoms, 24 k-points): 41 s on 4 vCPUs (AMD EPYC).", "Our DFT code, HSE06 single point with band energies (38 atoms, 30 k-points, bands at 4 k-points): 5.2 min on 32 vCPUs (AMD EPYC).", "Our DFT code, r²SCAN single point with band energies (38 atoms, 50 k-points, bands at 4 k-points): 23 s on 16 vCPUs (AMD EPYC).", "Our DFT code, r²SCAN DFPT Γ-point phonons, permittivity and Born charges with their ground state (38 atoms, 40 k-points, further k-points of its own for the field's response): 6.8 min on 16 vCPUs (AMD EPYC).", "Our DFT code, r²SCAN DFPT Γ-point phonons with their ground state (38 atoms, 120 k-points): 25 min on 16 vCPUs (AMD EPYC).", "pydefect, finite-size charge corrections, 17 runs: 2 to 8 s each on 4 vCPUs, summing to 62 s.", "Its runs, timed or not, include those on the perfect crystal, and any on an element, but not those behind its hull of competing phases."]}}